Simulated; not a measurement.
{"formula": "Na4Y3AsS8", "space_group": "R-3m", "property": "band gap", "method": {"name": "HSE06, without phonons or spin–orbit coupling, but for the values that name the coupling", "program": "dft", "known_error": "In our tests on 150 semiconductors to which it gave 1 to 4 eV, HSE06 missed the measured gap by 0.3 eV on average, and was up to about 1 eV too narrow in ionic ones."}, "notes": ["Whether the gap is direct is left open, since the calculated cell is nearly 4 copies of a smaller one, whose bands it folds together."], "values": {"band_gap_eV": 2.73, "gap_type": null, "least_direct_gap_eV": null, "band_gap_with_spin_orbit_eV": 2.72}, "structure": {"cell": {"a": 7.855, "c": 19.826}, "sites": [["Na", "3a", 0, 0, 0], ["Na", "9e", 0.5, 0, 0], ["Y", "9d", 0.5, 0, 0.5], ["As", "3b", 0, 0, 0.5], ["S", "6c", 0, 0, 0.2433], ["S", "18h", 0.1608, 0.8392, 0.5745]], "relaxed_in": "r²SCAN", "starting_structure": "a calculated one from the Alexandria database"}, "ground_state": {"method": "r²SCAN", "program": "dft", "energy_above_hull_meV_per_atom": 44, "band_gap_eV": 2.34, "magnetic_order": "none"}, "notes_on_the_results": {"notes": ["The gap with spin–orbit coupling is HSE06's, less the 0.01 eV that the coupling takes from the gap in r²SCAN on this structure."]}, "run_times": {"this_property": ["HSE06 single point with band energies (16 atoms, 3×3×3 k-mesh, bands at 4 k-points): 26 s on 16 vCPUs (Intel Xeon).", "r²SCAN+SOC single point with band energies (16 atoms, 3×3×3 k-mesh, with a search for the band edges over many further k-points): 10 s on 16 vCPUs (Intel Xeon).", "Together these used 9.6 vCPU-minutes.", "Of these, the runs added for a study of the band edges with spin–orbit coupling (methods run: r²SCAN+SOC) used 2.7 vCPU-minutes.", "A calculation may also rest on runs that weren't added for it."]}}